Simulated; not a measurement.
{"formula": "BaCo4Sb12", "space_group": "Im-3", "property": "magnetocrystalline anisotropy and orbital moments", "method": {"name": "r²SCAN with spin–orbit coupling, by second variation with a local stand-in for r²SCAN's exchange–correlation kernel in the spins' response", "program": "dft", "known_error": "We haven't tested its orbital moments against measurements."}, "notes": ["Orbital moments are means over a site's atoms, within atomic spheres, in second variation, and positive where parallel to the atom's spin.", "The finest k-mesh has 125 points, with 211 empty bands and a smearing of 0.1 eV.", "The remaining notes are on the crystal's structure and ground state.", "r²SCAN puts the magnetic metals Cr, Fe and Co too low in energy beside many of their compounds, so one that has been made can seem unstable, most of all where that element is among its competing phases.", "r²SCAN can give a metal moments that are too large, or that the real one lacks, and can choose the wrong order."], "structure": {"cell": {"a": 9.209}, "sites": [["Ba", "2a", 0, 0, 0], ["Co", "8c", 0.25, 0.25, 0.25], ["Sb", "24g", 0, 0.162, 0.3402]], "relaxed_in": "r²SCAN", "starting_structure": "a calculated one from the Alexandria database"}, "values": {"anisotropy_constant_MJ_per_m3": null, "spin_magnetisation_T": 0.06, "orbital_moments_μB": {"spins along a": {"Co": 0.036}}}, "ground_state": {"method": "r²SCAN", "program": "dft", "energy_above_hull_meV_per_atom": 39, "magnetic_order": "ferromagnetic"}, "notes_on_the_results": {"notes": ["Spin–orbit coupling is added to the collinear state by second variation. In r²SCAN the spin moments within atomic spheres are Co 0.62 μB.", "The crystal and its order are cubic, so to second order in the coupling no direction is favoured. The fourth-order constant that is left isn't calculated. In a metal it is usually some hundredths of a MJ/m³, but can be much more where an atom has a large orbital moment."]}, "run_times": {"this_property": ["r²SCAN single point with force-theorem magnetic anisotropy (17 atoms, 5×5×5 k-mesh, spin-polarised): 31 s on 16 vCPUs (AMD EPYC)."]}}